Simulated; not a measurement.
{"formula": "K2BaMo2O8", "space_group": "R-3m", "property": "Bader charges", "method": {"name": "r²SCAN, with Bader's analysis of the density", "program": "our DFT code", "known_error": "In our tests on over 100 crystals, our DFT code's and VASP's mean charges of an element differed by 0.01 e in the median, and by about 0.3 e at most, in perchlorates, where our DFT code's match a calculation with all the electrons."}, "notes": ["A Bader charge is not an oxidation state: in a salt it's usually smaller, and in an alloy it also counts how the atoms share the space.", "Our own script averages the atoms' charges, and gives any maximum of the density on a bond between two like atoms of a non-metal or metalloid to those atoms.", "The remaining notes are on the crystal's structure and ground state.", "In a wide-gap oxide of Ti, V, Nb, Ta, Mo or W, the gap in r²SCAN is typically 0 to 15% below the measured edge of absorption, by our tests."], "structure": {"cell": {"a": 5.999, "c": 21.411}, "sites": [["K", "6c", 0, 0, 0.1963], ["Ba", "3a", 0, 0, 0], ["Mo", "6c", 0, 0, 0.4041], ["O", "6c", 0, 0, 0.3217], ["O", "18h", 0.1613, 0.8387, 0.5694]], "relaxed_in": "r²SCAN", "starting_structure": "a calculated one from the Materials Cloud three-dimensional crystals database, as copied in the data set Massive Atomic Diversity"}, "values": {"mean_charges_e": {"K": 0.88, "Ba": 1.68, "Mo": 2.66, "O": -1.1}, "mean_basin_volumes_Å3": {"K": 19.0, "Ba": 24.6, "Mo": 10.9, "O": 17.2}}, "ground_state": {"method": "r²SCAN", "program": "our DFT code", "energy_above_hull_meV_per_atom": 0, "magnetic_order": "none"}, "run_times": {"this_property": ["Our DFT code, r²SCAN single point with Bader charges (13 atoms, 196 k-points): 10 s on 4 vCPUs (AMD EPYC)."]}}